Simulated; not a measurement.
{"formula": "CdC6O4Cl2·3H2O", "space_group": "C2/c", "property": "refractive index and optical absorption", "method": {"name": "r²SCAN+rVV10 by independent particles, moved to HSE06's gap, without excitons, local fields, phonons or spin–orbit coupling", "program": "dft", "known_error": "In our tests on 54 crystals with direct gaps over 1.2 eV, it missed the refractive index measured below the gap by 3% on average, while Abbe numbers were about a quarter too high, and absorption near the edge was often only half the measured."}, "notes": ["Local fields would lower the index and the absorption most for light polarised perpendicular to its chains.", "The onsets share the error of HSE06's gap. In our tests on 150 semiconductors to which it gave 1 to 4 eV, HSE06 missed the measured gap by 0.3 eV on average, and was up to about 1 eV too narrow in ionic ones.", "Coordinates of k are in the reciprocal axes of the conventional cell.", "The remaining notes are on the crystal's structure and ground state.", "The gap of an oxide of Zn, Cd, In or tetravalent Sn in r²SCAN+rVV10 is often half the real one."], "values": {"refractive_index_at_long_wavelengths": 1.87, "electronic_permittivity": 3.51, "refractive_index_at_589_nm": 2.03, "refractive_index_at_589_nm_by_polarisation": {"at 23° from a": 1.77, "along b": 1.97, "at 25° from c": 2.32}, "birefringence_at_long_wavelengths": 0.399, "birefringence_at_589_nm": 0.559, "abbe_number": null, "onset_of_direct_absorption_at_1_per_μm_eV": 2.27, "onset_above_band_gap_eV": 0.15, "onset_of_direct_absorption_at_10_per_μm_eV": 3.04, "direct_absorption_at_589_nm_per_μm": 0, "efficiency_of_an_ideal_solar_cell_0.5_μm_thick_by_direct_absorption_percent": 11.8}, "structure": {"cell": {"a": 4.727, "b": 14.462, "c": 14.026, "beta": 91.37}, "sites": [["Cd", "4e", 0, 0.1089, 0.25], ["H", "8f", 0.1244, 0.2004, 0.7896], ["H", "8f", 0.1015, 0.4981, 0.8552], ["H", "8f", 0.1839, 0.0706, 0.6929], ["C", "8f", 0.0369, 0.3197, 0.4813], ["C", "8f", 0.0624, 0.2462, 0.4178], ["C", "8f", 0.2006, 0.325, 0.5655], ["O", "4e", 0, 0.8386, 0.25], ["O", "8f", 0.0995, 0.2331, 0.1533], ["O", "8f", 0.1644, 0.3837, 0.6298], ["O", "8f", 0.2155, -0.0065, 0.173], ["Cl", "8f", 0.2239, 0.4014, 0.0405]], "relaxed_in": "r²SCAN+rVV10", "starting_structure": "a measured one from the Crystallography Open Database"}, "ground_state": {"method": "r²SCAN+rVV10", "program": "dft", "energy_above_hull_meV_per_atom": 218, "magnetic_order": "none"}, "notes_on_the_results": {"notes": ["Every transition is moved up by 0.76 eV, which makes the least direct gap 2.25 eV, as in HSE06. The band gap in HSE06 is 2.11 eV, and without phonons nothing is absorbed between the two.", "The transition across r²SCAN+rVV10's least direct gap, at a point near k = (0.33, 1, −0.17), is weak: its Kane energy 2|p|²/m is 0.02 eV, as a mean over polarisations. No transition at that point up to 3.0 eV higher has a mean Kane energy of 1 eV.", "The polarisations' onsets lie close together: their spread, from where one reaches 1 per μm to where all do, is 0.04 eV.", "Up to 9 eV, the mean ε₂, smoothed, has peaks of 0.67 at 2.4 eV, 4.9 at 3.4 eV and 4.5 at 5.8 eV.", "The mean index doesn't rise from 656 nm to 486, where it is 1.98 and 1.97, so it has no Abbe number.", "Sunlight (AM1.5G) offers 12.2 mA/cm² above the band gap of 2.11 eV, of which a film 500 nm thick on a mirror, with no reflection at its front, absorbs 7.1 by direct transitions. With only the radiative loss of a perfect absorber with that gap, a film's efficiency would be 11.8%.", "The remaining notes are on the crystal's structure and ground state.", "Its volume ends 5% smaller than in the measured structure from which it began. The calculation leaves out thermal and zero-point expansion."]}, "run_times": {"this_property": ["HSE06 single point with band energies (44 atoms, 45 k-points, bands at 7 k-points): 56 s on 32 vCPUs (AMD EPYC).", "r²SCAN+rVV10 single point with independent-particle optics, 2 runs (44 atoms, 40 k-points): 22 s (1 k-point for the optics, 54 empty bands) and 7.5 min (112 empty bands) on 16 vCPUs (AMD EPYC).", "Together these used 2.6 vCPU-hours."]}}